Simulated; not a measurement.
{"formula": "Ba3FeSn2O9", "space_group": "P-3m1", "property": "plasma frequency and Fermi velocity", "method": {"name": "r²SCAN+U (U = 2.5 eV on Fe)", "program": "The DFT code and BoltzTraP2 26.3.1", "known_error": "In our tests on 28 metals, its plasma frequencies missed the measured ones by 13% in the median and were mostly too high, most of all in the magnets Fe and FeSn, at 1.7 and 2.6 times the measured."}, "notes": ["BoltzTraP2 interpolated the bands from 336 irreducible k-points. The sums over the Fermi surface are at 300 K, without spin–orbit coupling. The plasma frequency is Drude's, unscreened. All electrons are taken to have one mean free path λ, which isn't calculated. Correlations that make electrons heavier are left out.", "These figures depend on the U, and this method can leave a real Mott insulator metallic.", "These are the figures of the magnetic order that is given, and can change much with that order.", "The remaining notes are on the crystal's structure and ground state.", "r²SCAN+U can choose the wrong magnetic order, or give one to a crystal that really has none."], "caution": "The crystal's structure or ground state is in some doubt; see the notes after the results.", "structure": {"cell": {"a": 5.766, "c": 7.081}, "sites": [["Ba", "1a", 0, 0, 0], ["Ba", "2d", "1/3", "2/3", 0.3383], ["Fe", "1b", 0, 0, 0.5], ["Sn", "2d", "1/3", "2/3", 0.8301], ["O", "3e", 0.5, 0, 0], ["O", "6i", 0.1632, 0.8368, 0.6615]], "relaxed_in": "r²SCAN+U (U = 2.5 eV on Fe)", "starting_structure": "a calculated one from the Alexandria database"}, "values": {"plasma_frequency_eV": 1.35, "rms_fermi_velocity_1e5_m_per_s": 3.55, "resistivity_times_mean_free_path_1e-16_ohm_m2": 98.4, "lowest_plasma_frequency_eV": 0.92, "highest_plasma_frequency_eV": 1.52, "resistivity_times_mean_free_path_along_best_axis_1e-16_ohm_m2": 78.8, "resistivity_times_mean_free_path_along_worst_axis_1e-16_ohm_m2": 196, "spin_polarisation_of_current_percent": 100}, "ground_state": {"method": "r²SCAN+U", "program": "dft", "energy_above_hull_meV_per_atom": 43, "magnetic_order": "ferromagnetic"}, "notes_on_the_results": {"notes": ["The plasma frequency is 1.52 eV in the ab plane and 0.92 along c, with a root mean square of 1.35.", "The resistivity times λ is 78.8 × 10⁻¹⁶ Ω m² in the ab plane and 196 along c, with a harmonic mean of 98.4.", "The mean plasma frequency is 1.35 eV for the majority spin and 0.02 eV for the minority spin, which add in squares. In these sums the two spins have 0.08 and 0.00 states per eV and atom. With one relaxation time, the current's spin polarisation is 100%, in favour of the majority spin.", "The remaining notes are on the crystal's structure and ground state.", "The Fe ions lie on a symmetry axis and, by a rough count from the net moment, may have their d level partly filled, and no run started from a Jahn–Teller distortion that alternates from ion to ion. So r²SCAN+U could have missed a gap that needs such a distortion, or an order of the orbitals or charges.", "The ground state's Fermi level lies about 0.5 eV below a gap of about 1.7 eV, with 1 hole between them for every 15 atoms.", "The crystal comes out as a metal with its U, which suits insulators: a U favours moments, and an order of charges or orbitals that would open a gap can be missed."]}, "run_times": {"this_property": ["r²SCAN+U single point with band energies, 5 runs (15 atoms, 486 k-points, spin-polarised): from 23 s (bands at 55 k-points) to 60 s (bands at 320 k-points) on 16 vCPUs (AMD EPYC), summing to 3.5 min.", "BoltzTraP2, band interpolation and Boltzmann transport, 3 runs (15 atoms, 11 bands): from 3 s (55 irreducible k-points) to 4 s (336 irreducible k-points) on 4 vCPUs (Intel Xeon), summing to 11 s.", "Together these used 57 vCPU-minutes."]}}